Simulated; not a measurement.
{"formula": "BAs", "space_group": "F-43m", "property": "a dopant's or impurity's charge states, levels and formation energy", "of": {"defect": "interstitial Ta"}, "series": ["Guests between the atoms in BAs (F-43m)", "Ta between the atoms in different crystals"], "results": {"r²SCAN": {"method": {"name": "r²SCAN supercell at one k-point, searched from several starting structures in PBEsol, corrected for its size, and set against HSE06's band edges, with the energies of the states that are stable or nearly so from a larger supercell of 128 atoms at four k-points", "program": "VASP 6.6.1 for the supercells and the alignment of the band edges, and our DFT code for the host's permittivities, gap in HSE06 and competing phases, with our own scripts for the search, the relaxations and the size correction", "known_error": "As it's run here, against 10 measured levels of interstitials (all in Si or Ge), this method was 0.08 eV off on average, or 7% of the gap (18% at worst), where guessing mid-gap is 27% off. Any that it didn't find in the gap (2) count as at its edge. That passed our mark. As it's run here, against 33 measured levels of 4d and 5d metals on a site (21 in Si or Ge), this method was 0.18 eV off on average, or 14% of the gap (35% at worst), and mostly too high, where guessing mid-gap is 26% off. Any that it didn't find in the gap (5) count as at its edge. That passed our mark. The tests of the method as it's run here weren't blind: the calculation, and our rules for which values count, were refined after results on those cases had been seen, though nothing was fitted to them. Formation energies were checked only for 8 interstitial 3d metals in Si, and were 0.43 eV (16%) from measured ones on average, and mostly too low.", "formation_energies": "They are VASP's, all lowered by 0.13 eV, which is our DFT code's difference from it on single points at a charge of +1, each with its own elements. That is because VASP's PAW files here are lighter."}, "values": {"host_band_gap_in_HSE06_eV": 1.83, "stable_charges": [2, 1, 0, -1], "transition_levels": [{"charges": "+2/+1", "above_valence_band_eV": 0.1, "below_conduction_band_eV": 1.72}, {"charges": "+1/0", "above_valence_band_eV": 1.01, "below_conduction_band_eV": 0.82}, {"charges": "0/-1", "above_valence_band_eV": 1.52, "below_conduction_band_eV": 0.31}], "formation_energy_with_fermi_level_at_valence_band_top_eV": {"+3": 7.26, "+2": 6.86, "+1": 6.96, "0": 7.97, "-1": 9.5}, "formation_energy_with_fermi_level_in_mid_gap_eV": 7.88, "growth_for_these_energies": {"favours_the_defect": "most", "chemical_potentials_from_elements_at_0_K_eV": {"Ta": -1.83}, "in_equilibrium_with": ["the phases into which the crystal would decompose, in its place", "elemental As", "solid B₆As from the Materials Project", "solid Ta₅B₁₂ from our own calculations"]}, "unpaired_electrons": {"+2": 1, "+1": 0, "0": 1, "-1": 0}, "capture_of_a_carrier": {"check_of_the_relaxation_energy": {"method": "r²SCAN in VASP, on its own structures, corrected for each cell's size", "in_the_first_supercell_at_one_k_point_eV": 0.08, "in_128_atoms_with_four_k_points_eV": 0.08}, "charge_before": 0, "captures": "hole", "zero_phonon_line_eV": 1.01, "relaxation_energy_eV": 0.08, "mean_phonon_energy_meV": null, "huang_rhys_factor": null, "classical_barrier_to_nonradiative_capture_eV": null, "emission_peak_if_radiative_eV": 0.93, "emission_width_at_300_K_eV": 0.15}}, "bader_charges": {"method": "Bader's partition of r²SCAN's density in our DFT code, on VASP's structures and spins, in units of e. They are usually much smaller than formal charges.", "by_the_cell's_charge": {"+2": {"guest": 1.23, "nearest_neighbours": [{"element": "B", "count": 4, "mean_charge": -0.11, "in_the_perfect_crystal": 0.21}, {"element": "As", "count": 4, "mean_charge": -0.27, "in_the_perfect_crystal": -0.21}]}, "+1": {"guest": 1.16, "nearest_neighbours": [{"element": "B", "count": 4, "mean_charge": -0.09, "in_the_perfect_crystal": 0.21}, {"element": "As", "count": 3, "mean_charge": -0.3, "in_the_perfect_crystal": -0.21}]}, "0": {"guest": 1.06, "nearest_neighbours": [{"element": "B", "count": 4, "mean_charge": -0.06, "in_the_perfect_crystal": 0.21}, {"element": "As", "count": 4, "mean_charge": -0.34, "in_the_perfect_crystal": -0.21}]}, "−1": {"guest": 1.01, "nearest_neighbours": [{"element": "B", "count": 4, "mean_charge": -0.05, "in_the_perfect_crystal": 0.21}, {"element": "As", "count": 4, "mean_charge": -0.37, "in_the_perfect_crystal": -0.21}]}}}, "second_code": {"method": "Our DFT code repeated the stable states in r²SCAN as single points on VASP's structures and spins, with its own PAW files and its own energies of the elements. It then searched each for a lower electronic state, with the spin free and the atoms held. The structures, the band edges, any change in a larger supercell and any hydrogen-like estimate are taken from the first calculation, so those aren't checked.", "levels_above_valence_band": {"(+2/+1)": {"VASP_eV": 0.1, "dft_eV": 0.11, "difference_as_percent_of_the_gap": 0.2}, "(+1/0)": {"VASP_eV": 1.01, "dft_eV": 1.01, "difference_as_percent_of_the_gap": 0.0}, "(0/−1)": {"VASP_eV": 1.52, "dft_eV": 1.53, "difference_as_percent_of_the_gap": 0.2}}, "formation_energy_from_the_elements_in_mid_gap": {"VASP_eV": 6.18, "dft_eV": 6.05, "difference_as_percent": -2.1}, "search_by_charge": {"+2": "It found no state more than 0.05 eV lower.", "+1": "It found no state more than 0.05 eV lower.", "0": "It found no state more than 0.05 eV lower.", "−1": "It found no state more than 0.05 eV lower."}}, "g0w0": {"method": "Our DFT code ran G₀W₀ from r²SCAN, without spin–orbit coupling, on the host's own cell, with a k-mesh of 5×5×5, and on the defect's closed shells, with the supercell's 54 sites and one k-point. A closed shell's quasiparticle gives the level with the atoms held, and our own code corrects that for the cell's size, taking its charge as a point. VASP's energy of the relaxation that follows is added where an electron leaves, and subtracted where one arrives. A level that takes several electrons at once is the mean of its steps. These levels weren't converged in the cell's size or checked against measurements, and a d or f level can depend strongly on the functional from which G₀W₀ starts.", "host's_gap_eV": 2.01, "levels": {"(+2/+1)": {"r²SCAN's_level_as_percent_of_HSE06's_gap": 6, "G₀W₀'s_level_above_its_valence_band_eV": 0.24, "as_percent_of_its_gap": 12, "steps": [{"from_charge": 1, "to_charge": 2, "G₀W₀'s_level_with_the_atoms_held_eV": 0.08, "r²SCAN's_relaxation_energy_eV": 0.14, "change_in_a_larger_supercell_eV": 0.01}]}, "(+1/0)": {"r²SCAN's_level_as_percent_of_HSE06's_gap": 55, "G₀W₀'s_level_above_its_valence_band_eV": 1.05, "as_percent_of_its_gap": 52, "steps": [{"from_charge": 1, "to_charge": 0, "G₀W₀'s_level_with_the_atoms_held_eV": 1.23, "r²SCAN's_relaxation_energy_eV": 0.06, "change_in_a_larger_supercell_eV": -0.11}]}, "(0/−1)": {"r²SCAN's_level_as_percent_of_HSE06's_gap": 83, "G₀W₀'s_level_above_its_valence_band_eV": 1.7, "as_percent_of_its_gap": 84, "steps": [{"from_charge": -1, "to_charge": 0, "G₀W₀'s_level_with_the_atoms_held_eV": 1.55, "r²SCAN's_relaxation_energy_eV": 0.2, "change_in_a_larger_supercell_eV": -0.06}]}}}}, "HSE06": {"method": {"name": "HSE06 supercell at one k-point, with the atoms relaxed from where r²SCAN left them after a search in PBEsol, and corrected for its size, with r²SCAN's changes of energy in a larger supercell of 128 atoms at four k-points", "program": "Our DFT code, after the semilocal runs in VASP 6.6.1, with our own scripts for the search, the relaxations and the size correction", "known_error": "As it's run here, against 9 measured levels of interstitials (all in Si or Ge), this method was 0.13 eV off on average, or 12% of the gap (28% at worst), where guessing mid-gap is 26% off. Any that it didn't find in the gap (2) count as at its edge. That missed our pass mark, since it lacked over a fifth of the levels. It gave no value for 1 more. As it's run here, against 33 measured levels of 4d and 5d metals on a site (21 in Si or Ge), this method was 0.12 eV off on average, or 10% of the gap (32% at worst), and mostly too high, where guessing mid-gap is 26% off. Any that it didn't find in the gap (6) count as at its edge. That passed our mark. The tests of the method as it's run here weren't blind: the calculation, and our rules for which values count, were refined after results on those cases had been seen, though nothing was fitted to them."}, "values": {"host_band_gap_eV": 1.83, "stable_charges": [2, 1, 0, -1], "transition_levels": [{"charges": "+2/+1", "above_valence_band_eV": 0.07, "below_conduction_band_eV": 1.76}, {"charges": "+1/0", "above_valence_band_eV": 1.0, "below_conduction_band_eV": 0.83}, {"charges": "0/-1", "above_valence_band_eV": 1.54, "below_conduction_band_eV": 0.29}], "capture_of_a_carrier": {"check_of_the_relaxation_energy": {"method": "r²SCAN in VASP, on its own structures, corrected for each cell's size", "in_the_first_supercell_at_one_k_point_eV": 0.08, "in_128_atoms_with_four_k_points_eV": 0.08}, "charge_before": 0, "captures": "hole", "zero_phonon_line_eV": 1.0, "relaxation_energy_eV": 0.09, "mean_phonon_energy_meV": null, "huang_rhys_factor": null, "classical_barrier_to_nonradiative_capture_eV": null, "emission_peak_if_radiative_eV": 0.91, "emission_width_at_300_K_eV": 0.16}}}, "DD-RSH-CAM": {"method": {"name": "DD-RSH-CAM supercell at one k-point, with the atoms relaxed from where r²SCAN left them after a search in PBEsol, and corrected for its size, with r²SCAN's changes of energy in a larger supercell of 128 atoms at four k-points", "program": "Our DFT code, after the semilocal runs in VASP 6.6.1, with our own scripts for the search, the relaxations and the size correction", "known_error": "As it's run here, against 9 measured levels of interstitials (all in Si or Ge), this method was 0.23 eV off on average, or 20% of the gap (54% at worst), and mostly too high, where guessing mid-gap is 26% off. Any that it didn't find in the gap (2) count as at its edge. That missed our pass mark, since it lacked over a fifth of the levels. It gave no value for 1 more. As it's run here, against 31 measured levels of 4d and 5d metals on a site (21 in Si or Ge), this method was 0.17 eV off on average, or 13% of the gap (32% at worst), and mostly too high, where guessing mid-gap is 25% off. Any that it didn't find in the gap (6) count as at its edge. That passed our mark. It gave no value for 2 more. The tests of the method as it's run here weren't blind: the calculation, and our rules for which values count, were refined after results on those cases had been seen, though nothing was fitted to them."}, "values": {"host_band_gap_eV": 1.79, "stable_charges": [2, 1, 0, -1], "transition_levels": [{"charges": "+2/+1", "above_valence_band_eV": 0.08, "below_conduction_band_eV": 1.72}, {"charges": "+1/0", "above_valence_band_eV": 0.97, "below_conduction_band_eV": 0.83}, {"charges": "0/-1", "above_valence_band_eV": 1.5, "below_conduction_band_eV": 0.29}], "capture_of_a_carrier": {"check_of_the_relaxation_energy": {"method": "r²SCAN in VASP, on its own structures, corrected for each cell's size", "in_the_first_supercell_at_one_k_point_eV": 0.08, "in_128_atoms_with_four_k_points_eV": 0.08}, "charge_before": 0, "captures": "hole", "zero_phonon_line_eV": 0.97, "relaxation_energy_eV": 0.06, "mean_phonon_energy_meV": null, "huang_rhys_factor": null, "classical_barrier_to_nonradiative_capture_eV": null, "emission_peak_if_radiative_eV": 0.9, "emission_width_at_300_K_eV": 0.13}}}}, "agreement": "The functionals r²SCAN, HSE06 and DD-RSH-CAM agree that this defect can turn positive (a donor level) or negative (an acceptor level), and that it is stable at a charge of +2, +1, 0 and −1. A level counts here however deep it is, and needn't dope the crystal. Of the levels that can be compared, (+2/+1) differs most: r²SCAN, HSE06 and DD-RSH-CAM put it 5%, 4% and 4% of the way up their gaps, and differ by 1% of the gap. These results aren't independent: the hybrids start from r²SCAN's structures and spins, or from each other's, and try no other charge, and r²SCAN takes HSE06's band edges.", "formation_energy_from_the_elements_in_mid_gap": {"about": "The guest comes from its element at 0 K, and any atom that it replaces returns to its own, so no compound limits their chemical potentials. The Fermi level is in the middle of HSE06's gap, and each method has its own lowest charge there. The elements have r²SCAN's structures and magnetic orders in each method, but for weak moments and moves worth under 0.05 eV, and any change that r²SCAN found in a larger supercell is added in each. Unless it's noted otherwise, the r²SCAN and rev-vdW-DF2 values are VASP's, shifted by our DFT code's difference from it on single points in r²SCAN. The HSE06 value comes from the same code and supercells as its levels, with no dispersion forces. The rev-vdW-DF2 value comes from single points in VASP on r²SCAN's structures and spins, at each charge within 0.5 eV of the lowest in r²SCAN. HSE06's and rev-vdW-DF2's formation energies haven't been checked against measurements. HSE06's value rests on elemental Ta, and a hybrid is poorly suited to a metal with partly filled d bands.", "r²SCAN": {"program": "VASP, shifted towards our DFT code", "charge": 1, "energy_eV": 6.05}, "HSE06": {"program": "our DFT code", "charge": 1, "energy_eV": 6.04, "by_charge_with_fermi_level_at_valence_band_top_eV": {"+2": 5.06, "+1": 5.13, "0": 6.13, "−1": 7.66}}, "rev-vdW-DF2": {"program": "VASP, shifted towards our DFT code", "charge": 1, "energy_eV": 5.98}, "agreement": {"on_the_sign": "they agree", "spread_eV": 0.07, "spread_as_percent_of_the_mean_size": 1}}, "explaining_quantities": {"about": "These are for the first supercell, and the charges that came out stable, except those whose energy is only an estimate. Each functional relaxes from the last one's structure, and stops once it's predicted to gain under 8 meV more (16 in r²SCAN, after its first step), so distances may be a few hundredths of an Å off its own minimum, or still the last one's. One k-point can split bonds that should be equal, by as much as 6% for a soft centre in a narrow gap, and so a splitting of that size doesn't show a real distortion. A guest's move off its site may be false too. Orbitals are Kohn–Sham ones at the supercell's one k-point, which misses the band edges, and count from that functional's own valence-band top with no correction for the cell's charge, so they aren't transition levels. The nearest atoms needn't all be bonded.", "host_band_edges_on_r²SCAN's_structure_with_the_mean_potentials_aligned": {"r²SCAN": {"valence_band_top_eV": 0.0, "conduction_band_bottom_eV": 1.37}, "HSE06": {"valence_band_top_eV": -0.3, "conduction_band_bottom_eV": 1.52}}, "host_static_permittivity_in_r²SCAN_principal_values": [9.4, 9.4, 9.4], "r²SCAN": {"moments_and_shares": "within VASP's atomic spheres", "by_charge": {"+2": {"no_atom_moved_in_this_functional": true, "nearest_atoms_Å": {"B": [2.11, 2.11, 2.22, 2.22], "As": [2.54, 2.57, 2.57, 2.58, 2.59, 2.62]}, "largest_move_of_a_host_atom_Å": 0.24, "the_cell's_moment_μB": 1, "moment_on_the_guest_μB": 0.27, "highest_filled_orbital": {"eV": 0.2, "percent_on_the_guest": 33}, "lowest_empty_orbital": {"eV": 0.55, "percent_on_the_guest": 34}}, "+1": {"no_atom_moved_in_this_functional": true, "nearest_atoms_Å": {"B": [2.12, 2.14, 2.19, 2.3], "As": [2.52, 2.52, 2.53, 2.61, 2.62, 2.63]}, "largest_move_of_a_host_atom_Å": 0.25, "the_cell's_moment_μB": 0, "highest_filled_orbital": {"eV": 0.26, "percent_on_the_guest": 32}, "lowest_empty_orbital": {"eV": 1.06, "percent_on_the_guest": 29}}, "0": {"no_atom_moved_in_this_functional": true, "nearest_atoms_Å": {"B": [2.12, 2.12, 2.16, 2.31], "As": [2.54, 2.55, 2.55, 2.58, 2.58, 2.59]}, "largest_move_of_a_host_atom_Å": 0.23, "the_cell's_moment_μB": 1, "moment_on_the_guest_μB": 0.23, "highest_filled_orbital": {"eV": 0.95, "percent_on_the_guest": 30}, "lowest_empty_orbital": {"eV": 1.32, "percent_on_the_guest": 28}}, "-1": {"nearest_atoms_Å": {"B": [2.13, 2.13, 2.23, 2.23], "As": [2.54, 2.55, 2.55, 2.57, 2.6, 2.6]}, "largest_move_of_a_host_atom_Å": 0.29, "the_cell's_moment_μB": 0, "highest_filled_orbital": {"eV": 0.89, "percent_on_the_guest": 30}, "lowest_empty_orbital": {"eV": 1.94, "percent_on_the_guest": 9}}}}, "HSE06": {"moments_and_shares": "Hirshfeld's and Voronoi's, in our DFT code", "by_charge": {"+2": {"nearest_atoms_Å": {"B": [2.1, 2.11, 2.22, 2.23], "As": [2.54, 2.57, 2.57, 2.57, 2.58, 2.6]}, "largest_move_of_a_host_atom_Å": 0.24, "the_cell's_moment_μB": 1, "moment_on_the_guest_μB": 0.29, "highest_filled_orbital": {"eV": 0.21, "percent_on_the_guest": 20}, "lowest_empty_orbital": {"eV": 1.0, "percent_on_the_guest": 20}}, "+1": {"nearest_atoms_Å": {"B": [2.11, 2.13, 2.18, 2.31], "As": [2.52, 2.52, 2.52, 2.61, 2.62, 2.62]}, "largest_move_of_a_host_atom_Å": 0.26, "the_cell's_moment_μB": 0, "highest_filled_orbital": {"eV": 0.28, "percent_on_the_guest": 19}, "lowest_empty_orbital": {"eV": 1.54, "percent_on_the_guest": 17}}, "0": {"nearest_atoms_Å": {"B": [2.11, 2.11, 2.15, 2.33], "As": [2.54, 2.55, 2.55, 2.58, 2.58, 2.59]}, "largest_move_of_a_host_atom_Å": 0.23, "the_cell's_moment_μB": 1, "moment_on_the_guest_μB": 0.25, "highest_filled_orbital": {"eV": 1.03, "percent_on_the_guest": 19}, "lowest_empty_orbital": {"eV": 1.8, "percent_on_the_guest": 16}}, "-1": {"nearest_atoms_Å": {"B": [2.12, 2.14, 2.23, 2.24], "As": [2.54, 2.54, 2.54, 2.57, 2.6, 2.6]}, "largest_move_of_a_host_atom_Å": 0.31, "the_cell's_moment_μB": 0, "highest_filled_orbital": {"eV": 0.98, "percent_on_the_guest": 19}, "lowest_empty_orbital": {"eV": 2.43, "percent_on_the_guest": 4}}}}, "DD-RSH-CAM": {"moments_and_shares": "Hirshfeld's and Voronoi's, in our DFT code", "by_charge": {"+2": {"nearest_atoms_Å": {"B": [2.1, 2.11, 2.22, 2.23], "As": [2.54, 2.57, 2.57, 2.57, 2.58, 2.6]}, "largest_move_of_a_host_atom_Å": 0.24, "the_cell's_moment_μB": 1, "moment_on_the_guest_μB": 0.28, "highest_filled_orbital": {"eV": 0.18, "percent_on_the_guest": 20}, "lowest_empty_orbital": {"eV": 1.02, "percent_on_the_guest": 19}}, "+1": {"no_atom_moved_in_this_functional": true, "nearest_atoms_Å": {"B": [2.12, 2.14, 2.19, 2.3], "As": [2.52, 2.52, 2.53, 2.61, 2.62, 2.63]}, "largest_move_of_a_host_atom_Å": 0.25, "the_cell's_moment_μB": 0, "highest_filled_orbital": {"eV": 0.26, "percent_on_the_guest": 19}, "lowest_empty_orbital": {"eV": 1.57, "percent_on_the_guest": 16}}, "0": {"no_atom_moved_in_this_functional": true, "nearest_atoms_Å": {"B": [2.12, 2.12, 2.16, 2.31], "As": [2.54, 2.55, 2.55, 2.58, 2.58, 2.59]}, "largest_move_of_a_host_atom_Å": 0.23, "the_cell's_moment_μB": 1, "moment_on_the_guest_μB": 0.24, "highest_filled_orbital": {"eV": 0.98, "percent_on_the_guest": 18}, "lowest_empty_orbital": {"eV": 1.81, "percent_on_the_guest": 15}}, "-1": {"nearest_atoms_Å": {"B": [2.13, 2.14, 2.23, 2.24], "As": [2.54, 2.54, 2.54, 2.57, 2.59, 2.6]}, "largest_move_of_a_host_atom_Å": 0.3, "the_cell's_moment_μB": 0, "highest_filled_orbital": {"eV": 0.91, "percent_on_the_guest": 18}, "lowest_empty_orbital": {"eV": 2.4, "percent_on_the_guest": 4}}}}}, "structure": {"host": {"relaxed_in": "r²SCAN", "relaxed_by": "our DFT code", "cell": {"a": 4.784}, "sites": [["B", "4a", 0, 0, 0], ["As", "4c", 0.25, 0.25, 0.25]], "starting_structure": "a measured one from the Crystallography Open Database"}, "defect_in_r²SCAN": {"supercell_vectors_Å": [[-7.177, 0.0, 7.177], [0.0, 7.177, 7.177], [-7.177, 7.177, 0.0]], "the_16_nearest_atoms_from_the_guest_by_charge_Å": {"+2": [["B", 1.2, -1.16, -1.29], ["B", -1.19, 1.18, -1.29], ["B", -1.31, -1.3, 1.24], ["B", 1.31, 1.3, 1.23], ["As", 0.0, 0.0, 2.54], ["As", -0.06, -2.57, 0.07], ["As", -2.57, -0.05, 0.06], ["As", 0.06, 2.58, 0.06], ["As", 2.58, 0.06, 0.06], ["As", 0.0, 0.01, -2.62], ["B", -1.23, -3.61, -1.2], ["B", -3.62, -1.22, -1.2], ["B", 1.22, -3.61, 1.25], ["B", -1.23, -1.22, -3.61], ["B", 1.23, 3.62, -1.2], ["B", 1.22, -1.21, 3.63]], "+1": [["B", 1.05, -1.3, -1.3], ["B", -1.32, 1.04, -1.32], ["B", -1.33, -1.34, 1.1], ["B", 1.33, 1.31, 1.33], ["As", 0.1, 2.52, 0.1], ["As", 0.09, 0.08, 2.52], ["As", 2.53, 0.1, 0.1], ["As", -0.06, -0.05, -2.61], ["As", -2.62, -0.07, -0.04], ["As", -0.09, -2.62, -0.03], ["B", 1.21, 3.58, -1.2], ["B", 3.59, 1.2, -1.2], ["B", -1.22, 3.58, 1.22], ["B", 3.58, -1.23, 1.22], ["B", -1.23, 1.19, 3.6], ["B", 1.19, 1.19, -3.62]], "0": [["B", -1.29, 1.08, -1.29], ["B", 1.1, -1.28, -1.28], ["B", -1.3, -1.31, 1.13], ["B", 1.34, 1.33, 1.33], ["As", 0.12, 2.54, 0.1], ["As", 2.54, 0.1, 0.09], ["As", 0.11, 0.11, 2.55], ["As", -2.58, -0.05, -0.03], ["As", -0.02, -0.03, -2.58], ["As", -0.04, -2.59, -0.03], ["B", 1.21, 1.21, -3.6], ["B", 1.23, 3.61, -1.18], ["B", -1.19, 3.6, 1.23], ["B", 3.61, 1.23, -1.19], ["B", -3.61, 1.2, 1.23], ["B", 3.61, -1.2, 1.23]], "-1": [["B", 1.32, -1.08, -1.27], ["B", -1.06, 1.35, -1.27], ["B", 1.29, 1.27, 1.29], ["B", -1.36, -1.37, 1.12], ["As", -2.54, -0.1, 0.02], ["As", -0.1, -2.55, 0.02], ["As", 0.14, 0.13, 2.54], ["As", 0.07, 0.06, -2.57], ["As", 2.6, 0.04, -0.03], ["As", 0.04, 2.6, -0.05], ["B", -3.56, 1.21, 1.2], ["B", 1.22, -3.57, 1.2], ["B", -1.16, -1.17, -3.61], ["B", -1.17, 1.24, 3.6], ["B", -3.59, -1.19, -1.24], ["B", 1.25, -1.18, 3.6]]}}}, "notes": {"on all the methods": ["Charges from +5 to −1 were calculated, in a supercell of 54 atoms whose images lie 10.1 Å apart. There, at one mean-value k-point, away from Γ, VASP relaxed 79 defect structures with PBEsol, and then, with r²SCAN, the best at each charge that the defect held. A relaxation stops, often at its first step in the second functional, once it is predicted to gain under 4 meV more in the first or 8 meV in the second (16 after its first step), and that gain is counted. One that runs out of steps may have up to 50 meV left. The size correction (after Kumagai and Oba) uses a static permittivity of 9.4. Of the structures in PBEsol, 52 began from random places, at charges of +3, +2, +1, 0 and −1. Where PBEsol left other forms near the best there, the lowest few were relaxed in r²SCAN too. That stage, with its finds carried to nearby charges, lowered the first supercell's own state by 0.13 eV at −1.", "Only its likeliest places and some random ones were calculated, so a lower one may have been missed.", "A guest that takes a host atom's site, and leaves that atom between the others, can count as this defect too, but the search often misses such forms. The values aren't compared with those of the two as separate defects, which may cost less.", "Only the nearest neighbours are listed, so longer bonds may be left out.", "Every value leaves out spin–orbit coupling, which in r²SCAN narrows the host's gap by 0.07 eV (5%). It is strong in the 5d shell of Ta, so any level or spin that involves that shell is less sure.", "The host was relaxed with its symmetry kept. On a coarser k-mesh that both codes took, VASP's gap with the supercell's PAW files differs from our DFT code's in HSE06 by +0.004 eV (+0.2%), and in DD-RSH-CAM by +0.047 eV (+2.6%). The conduction-band bottom is set by our DFT code's gap, so depths below it from VASP's cells would change by as much against VASP's own.", "DD-RSH-CAM's share of exact exchange comes from the electronic permittivity in r²SCAN, and wasn't made self-consistent. Fitted to the screening in the random-phase approximation on r²SCAN's bands, its inverse range is 1.37 Å⁻¹.", "The search can still miss a lower structure. In 91 settled defects of a random sample, twelve further random starting structures at each charge that they held lowered the least energy at some Fermi level by over 0.1 eV in 11, in r²SCAN's first supercell. The median of those falls was 0.4 eV (17% of the gap), and the largest 1.9 eV. Counting unstable charges too, 27 of 424 states fell by over 0.1 eV. This record's values include no such further random structures.", "At a charge of −1, the stage with random starts replaced the search's earlier state, for a gain of under 0.5 eV. That earlier state didn't go on to any larger supercell or hybrid, where it could be the lower. ", "To scale any error here, 0.1 eV is 5.5% of this crystal's gap in HSE06. The tests and other runs of ours that the methods' notes cite mostly used earlier builds of the programs."], "on r²SCAN": ["Aligned by the mean electrostatic potential, HSE06's valence-band top lies 0.30 eV below r²SCAN's, and its conduction-band bottom 0.15 eV above r²SCAN's, whose gap is 1.37 eV with the supercell's settings. Unless it is said below, a deep level stays put while those edges move, so its depth changes by that edge's shift.", "With r²SCAN, VASP also relaxed the states that are stable or nearly so in a larger supercell, of 128 atoms whose images lie 13.5 Å apart, and corrected them likewise. That changed their energies by −0.05 eV at +2, −0.04 eV at +1, −0.15 eV at 0 and −0.21 eV at −1. In that cell they and the perfect crystal were last relaxed with four k-points in place of one, which by itself changed their energies by up to 0.14 eV. The results include those changes, while the structures and the relaxation that follows a capture are the first cell's. Any other charge takes the change of the nearest one that was repeated. Counting from the valence-band top, the first cell alone gave (+2/+1) at 0.09 eV; (+1/0) at 1.12 eV; (0/−1) at 1.58 eV. A still larger cell might move (+1/0) by up to as much again, either way.", "At a charge of +2, with one unpaired electron and 42% of the atoms' spin on one Ta, it has 4 B at 2.11 to 2.22 Å and 4 As at 2.54 to 2.58 Å. At a charge of +1, it has 4 B at 2.12 to 2.30 Å and 3 As at 2.53 Å. At a charge of 0, with one unpaired electron and 34% of the atoms' spin on one Ta, it has 4 B at 2.12 to 2.31 Å and 4 As at 2.54 to 2.58 Å. At a charge of −1, it has 4 B at 2.13 to 2.23 Å and 4 As at 2.54 to 2.57 Å.", "These energies put the crystal 23 meV per atom above its competing phases of other formulas, which is within the functional's error, so it is taken as level with them, which narrows the chemical potentials' range or fixes them. From its element at 0 K, whatever else that would form, it costs 1.83 eV less.", "At a charge of 0 the defect can capture a hole from the valence-band top, which frees 1.01 eV. The atoms then move, by 0.8 amu^½ Å in mass-weighted distance, and give 0.08 eV to phonons, so the emission peaks at 0.93 eV. They relax too little within the cell for the phonons' energy to be told from noise, but by a classical estimate the band is 0.15 eV wide at half its height at 300 K. As it came, that energy is 42 meV, for a Huang–Rhys factor of 1.9, which is only for information. The two states' parabolas cross 2.8 eV up, which is the classical barrier to capture without light. Any error in HSE06's gap passes into these energies. This isn't the light of a transition within Ta's own d or f shells, which wasn't calculated. With so little relaxation the barrier can't be told from noise either. In our tests of an earlier version of this method in GaN, emission peaks were 0.15 to 0.9 eV too low, or 4 to 26% of its gap.", "Where Ta has a partly filled d or f shell, its levels are less sure, since r²SCAN misplaces such a shell. That near the valence-band top, and at so high a charge, (+2/+1) may not lie in the gap at all, given the error of the correction for the cell's size.", "These numbers aren't settled, and are only for information. With the Fermi level at the valence-band top, the formation energy came out at 10.55 eV at a charge of +5 and 8.32 eV at +4.", "At a charge of +3, where it isn't stable, the last carriers may be the band's own, which only so small a cell holds near the defect. The size correction reaches 2.5 eV in the first supercell, so the energy at a charge of +3 is less sure. The level (+2/+1) lies inside r²SCAN's own valence band, and would leave the gap if it moved with that edge to HSE06's.", "The chemical potentials rest on energies at 0 K in r²SCAN, by our DFT code, of the elements, the host and any competing phases, each relaxed within its symmetry and searched for lower magnetic states in small cells. Those phases were picked from lists of known and predicted crystals by earlier calculations and learned potentials' estimates, so one may have been missed. Unmeasured cells that seem to be only the host with a little of the guest weren't counted.", "The potentials depend on a compound of which our lists have no measured structure. If it isn't really so stable, the defect would usually cost less."], "on HSE06": ["Our DFT code then relaxed the perfect cell and ten of the defect's structures in HSE06, on the same lattice. The perfect cell's atoms hardly moved. The valence-band top is the perfect cell's highest level, moved by HSE06's step from its k-point to the true top, and the gap of 1.8 eV is HSE06's by our DFT code.", "At each structure's end our DFT code searched for a lower electronic state, with the net spin free. The atoms were held in that search, so it can miss a state that is lower only once they have moved. For the states that count it found none more than 0.03 eV lower.", "With r²SCAN, VASP also relaxed the states that are stable or nearly so in a larger supercell, of 128 atoms whose images lie 13.5 Å apart, and corrected them likewise. That changed their energies by −0.05 eV at +2, −0.04 eV at +1, −0.15 eV at 0 and −0.21 eV at −1. In that cell they and the perfect crystal were last relaxed with four k-points in place of one, which by itself changed their energies by up to 0.14 eV. HSE06 wasn't run in that cell, and its energies at those charges are given the same changes. A still larger cell might move a level by up to as much again, either way. Any other charge takes the change of the nearest one that was repeated.", "As the Fermi level rises through the gap, the defect's charge goes from +2 to +1, then 0, then −1. (+2/+1) lies 0.07 eV above the valence-band top and 1.76 eV below the conduction-band bottom. (+1/0) lies 1.00 eV above the valence-band top and 0.83 eV below the conduction-band bottom. (0/−1) lies 1.54 eV above the valence-band top and 0.29 eV below the conduction-band bottom.", "Counting from the valence-band top, the study from r²SCAN's energies, in the same gap, has (+2/+1) at 0.10 eV; (+1/0) at 1.01 eV; (0/−1) at 1.52 eV.", "At a charge of +2, with one unpaired electron, it has 4 B at 2.10 to 2.23 Å and 1 As at 2.54 Å. At a charge of +1, it has 4 B at 2.11 to 2.31 Å and 3 As at 2.52 Å. At a charge of 0, with one unpaired electron and 37% of the atoms' spin on one Ta and one As, it has 4 B at 2.11 to 2.33 Å and 3 As at 2.55 Å. At a charge of −1, it has 4 B at 2.12 to 2.24 Å and 4 As at 2.54 to 2.57 Å.", "The defect's own relaxation in HSE06 gained 0.00 eV at +5, 0.00 eV at +4, 0.00 eV at +3, 0.01 eV at +2, 0.01 eV at +1, 0.01 eV at 0 and 0.01 eV at −1.", "At a charge of 0 the defect can capture a hole from the valence-band top, which frees 1.00 eV. The atoms then move, by 0.8 amu^½ Å in mass-weighted distance, and give 0.09 eV to phonons, so the emission peaks at 0.91 eV. They relax too little within the cell for the phonons' energy to be told from noise, but by a classical estimate the band is 0.16 eV wide at half its height at 300 K. As it came, that energy is 49 meV, for a Huang–Rhys factor of 1.8, which is only for information. The two states' parabolas cross 2.4 eV up, which is the classical barrier to capture without light. Any error in HSE06's gap passes into these energies. This isn't the light of a transition within Ta's own d or f shells, which wasn't calculated. With so little relaxation the barrier can't be told from noise either. This hybrid's light, as it's calculated here, wasn't checked against measurement.", "Where Ta has a partly filled d or f shell, its levels are less sure, since its starting structures and spins come from semilocal functionals, and a hybrid too can misplace such a shell. That near the valence-band top, and at so high a charge, (+2/+1) may not lie in the gap at all, given the error of the correction for the cell's size."], "on DD-RSH-CAM": ["Our DFT code then relaxed the perfect cell and ten of the defect's structures in DD-RSH-CAM, on the same lattice. The perfect cell's atoms hardly moved. The valence-band top is the perfect cell's highest level, moved by DD-RSH-CAM's step from its k-point to the true top, and the gap of 1.8 eV is DD-RSH-CAM's by our DFT code. DD-RSH-CAM's share of exact exchange falls from 100% at short range to 11% at long range, which is the inverse of the crystal's electronic permittivity, and is half way between at 0.3 Å.", "At each structure's end our DFT code searched for a lower electronic state, with the net spin free. The atoms were held in that search, so it can miss a state that is lower only once they have moved. For the states that count it found none more than 0.03 eV lower.", "With r²SCAN, VASP also relaxed the states that are stable or nearly so in a larger supercell, of 128 atoms whose images lie 13.5 Å apart, and corrected them likewise. That changed their energies by −0.05 eV at +2, −0.04 eV at +1, −0.15 eV at 0 and −0.21 eV at −1. In that cell they and the perfect crystal were last relaxed with four k-points in place of one, which by itself changed their energies by up to 0.14 eV. DD-RSH-CAM wasn't run in that cell, and its energies at those charges are given the same changes. A still larger cell might move a level by up to as much again, either way. Any other charge takes the change of the nearest one that was repeated.", "As the Fermi level rises through the gap, the defect's charge goes from +2 to +1, then 0, then −1. (+2/+1) lies 0.08 eV above the valence-band top and 1.72 eV below the conduction-band bottom. (+1/0) lies 0.97 eV above the valence-band top and 0.83 eV below the conduction-band bottom. (0/−1) lies 1.50 eV above the valence-band top and 0.29 eV below the conduction-band bottom.", "Counting from the valence-band top, the study from r²SCAN's energies, in HSE06's gap of 1.8 eV, has (+2/+1) at 0.10 eV; (+1/0) at 1.01 eV; (0/−1) at 1.52 eV. That puts (+2/+1) 1.72 eV, (+1/0) 0.82 eV and (0/−1) 0.30 eV below HSE06's conduction-band bottom.", "At a charge of +2, with one unpaired electron, it has 4 B at 2.10 to 2.23 Å and 1 As at 2.54 Å. At a charge of +1, it has 4 B at 2.12 to 2.30 Å and 3 As at 2.53 Å. At a charge of 0, with one unpaired electron and 35% of the atoms' spin on one Ta and one As, it has 4 B at 2.12 to 2.31 Å and 4 As at 2.54 to 2.58 Å. At a charge of −1, it has 4 B at 2.13 to 2.24 Å and 5 As at 2.54 to 2.59 Å.", "The defect's own relaxation in DD-RSH-CAM gained 0.00 eV at +5, 0.00 eV at +4, 0.00 eV at +3, 0.00 eV at +2, 0.00 eV at +1, 0.00 eV at 0 and 0.01 eV at −1.", "At a charge of 0 the defect can capture a hole from the valence-band top, which frees 0.97 eV. The atoms then move, by 0.8 amu^½ Å in mass-weighted distance, and give 0.06 eV to phonons, so the emission peaks at 0.90 eV. They relax too little within the cell for the phonons' energy to be told from noise, but by a classical estimate the band is 0.13 eV wide at half its height at 300 K. As it came, that energy is 46 meV, for a Huang–Rhys factor of 1.4, which is only for information. The two states' parabolas cross 3.3 eV up, which is the classical barrier to capture without light. Any error in DD-RSH-CAM's gap passes into these energies. This isn't the light of a transition within Ta's own d or f shells, which wasn't calculated. With so little relaxation the barrier can't be told from noise either. This hybrid's light, as it's calculated here, wasn't checked against measurement.", "Where Ta has a partly filled d or f shell, its levels are less sure, since its starting structures and spins come from semilocal functionals, and a hybrid too can misplace such a shell. That near the valence-band top, and at so high a charge, (+2/+1) may not lie in the gap at all, given the error of the correction for the cell's size."]}, "run_times": ["HSE06 single point, with a search for lower states, in our DFT code, 2 runs (54 to 55 atoms): 64 to 76 s each on 8 vCPUs (AMD EPYC, Intel Xeon).", "HSE06 relaxation, with a search for lower states, in our DFT code, 11 runs (54 to 55 atoms): 43 to 1,047 s each on 8 vCPUs (AMD EPYC, Intel Xeon).", "HSE06 band edges of the host in our DFT code (2 atoms): 4 s on 16 vCPUs (AMD EPYC).", "DD-RSH-CAM single point, with a search for lower states, in our DFT code, 2 runs (54 to 55 atoms): 85 to 279 s each on 8 vCPUs (AMD EPYC, Intel Xeon).", "DD-RSH-CAM relaxation, with a search for lower states, in our DFT code, 11 runs (54 to 55 atoms): 68 to 3,275 s each on 8 vCPUs (AMD EPYC, Intel Xeon).", "DD-RSH-CAM band edges of the host in our DFT code (2 atoms): 4 s on 16 vCPUs (AMD EPYC).", "HSE06 single point of a reference in our DFT code (1 atoms): 13 s on 8 vCPUs (AMD EPYC).", "r²SCAN single point, with a search for lower states, in our DFT code, 5 runs (54 to 55 atoms): 47 to 105 s each on 8 vCPUs (AMD EPYC, Intel Xeon).", "r²SCAN single point of a reference in our DFT code (1 atoms): 4 s on 8 vCPUs (AMD EPYC).", "G₀W₀ of the host in our DFT code (2 atoms): 21 s on 16 vCPUs (Intel Xeon).", "G₀W₀ of a doped supercell in our DFT code, 2 runs (55 atoms): 41 to 42 s each on 16 vCPUs (AMD EPYC)."]}